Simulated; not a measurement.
{"formula": "RhPtZn3Sn2", "space_group": "P6_3/mmc", "property": "relaxed structure and formation energy", "method": {"name": "r²SCAN", "program": "dft", "known_error": "On alloys and other crystals with few anions or none in our tests, it missed measured formation enthalpies by 0.05 eV per atom and volumes by 1.5% on average. Its competing phases and elements may have used any of our builds. Put on one zero, their energies agreed within 0.13 meV per atom in nine of ten, but about one magnetic run in fifty ended in another state."}, "notes": ["A learned potential took the relaxation's first steps, and DFT finished it. No distortion of lower symmetry was looked for, except any that an order of spins or orbitals brings, so the crystal may be unstable against one.", "The values with spin–orbit coupling rest on a further run, with no atom moved. All the others leave it out.", "The hull is built from a list of measured and predicted phases of these elements, in the same method. Most of those were relaxed by a learned potential and then loosely by DFT, which in a few left the potential's cell as it was.", "In our tests the cohesive energies of 22 transition metals missed by 0.4 eV per atom on average, and a compound carries its elements' errors in proportion.", "The states at the Fermi level are averaged over about 0.1 eV.", "A label such as Zn1 counts that element's sites, in the structure's order.", "The formation energy is relative to fcc Rh, fcc Pt, hcp Zn and grey Sn.", "Our list of phases has no other structure of this formula, so none was compared.", "r²SCAN puts grey tin, the reference for Sn, about 0.1 eV per atom too far below white tin, the metal (against the real difference in Mehl et al., arXiv:2010.07168). So a metal's formation energy can be about 0.1 eV too high for each Sn atom, as our fit to measured intermetallics also finds, with a wide scatter. That changes its energy above the hull only where elemental Sn is a competing phase."], "values": {"formation_energy_eV_per_atom": -0.423, "energy_above_hull_meV_per_atom": 10, "cohesive_energy_eV_per_atom": 3.57, "band_gap_eV": 0.0, "states_at_fermi_level_per_eV_per_atom": 0.33, "unenhanced_sommerfeld_coefficient_mJ_per_K2_per_mol_of_atoms": 0.79, "density_g_per_cm3": 9.77, "volume_Å3_per_atom": 17.76, "magnetic_order": "none", "formation_energy_with_spin_orbit_eV_per_atom": -0.416, "band_gap_with_spin_orbit_eV": 0.0, "states_at_fermi_level_with_spin_orbit_per_eV_per_atom": 0.33, "dimensions_of_bonding": 3, "is_polar": false, "nearest_neighbours_Å": {"Rh–Zn": 2.47, "Zn–Zn": 2.51, "Pt–Zn": 2.65, "Rh–Sn": 2.72}, "neighbours": {"Rh": "9 Zn (3 at 2.47 and 6 at 2.77 Å) and 2 Sn at 2.72 Å", "Pt": "2 Zn at 2.65 Å and 6 Sn at 2.75 Å", "Zn1": "3 Rh at 2.47 Å and 6 Zn at 2.77 Å", "Zn2": "4 Zn (1 at 2.51 and 3 at 2.77 Å), 1 Pt at 2.65 Å, 3 Rh at 2.77 Å and 3 Sn at 2.87 Å", "Sn": "1 Rh at 2.72 Å, 3 Pt at 2.75 Å, 3 Zn at 2.87 Å and 3 Sn at 3.43 Å"}, "lowest_mixture_of_other_formulas": [{"formula": "Pt2Zn3Sn2", "space_group": "P6_3/mmc", "share_of_atoms": 0.5, "formation_energy_eV_per_atom": -0.471, "structure_is_from": "the Materials Project"}, {"formula": "RhZn3", "space_group": "I4/mmm", "share_of_atoms": 0.286, "formation_energy_eV_per_atom": -0.386, "structure_is_from": "Alexandria"}, {"formula": "RhSn2", "space_group": "Fm-3m", "share_of_atoms": 0.214, "formation_energy_eV_per_atom": -0.407, "structure_is_by_analogy": true}], "energy_above_that_mixture_meV_per_atom": 10}, "structure": {"cell": {"a": 4.285, "c": 15.635}, "sites": [["Rh", "2c", "1/3", "2/3", 0.25], ["Pt", "2a", 0, 0, 0], ["Zn", "2d", "1/3", "2/3", 0.75], ["Zn", "4e", 0, 0, 0.1697], ["Sn", "4f", "1/3", "2/3", 0.0762]], "relaxed_in": "r²SCAN", "before_relaxation": {"source": "a calculated one, made by putting other elements into a structure from the Materials Project or the Crystallography Open Database and relaxing it with the learned potential PET-OMat", "space_group": "P6_3/mmc", "cell": {"a": 4.349, "c": 15.694}, "sites": [["Rh", "2c", "1/3", "2/3", 0.25], ["Pt", "2a", 0, 0, 0], ["Zn", "2d", "1/3", "2/3", 0.75], ["Zn", "4e", 0, 0, 0.1697], ["Sn", "4f", "1/3", "2/3", 0.0748]]}}, "notes_on_the_results": {"notes": ["No lower state came from starting with parallel or opposed spins."]}, "run_times": {"relaxation_and_ground_state": ["The learned potential PET-MAD, first guess at the structure, which DFT may not use (14 atoms): 10 s on 4 vCPUs (AMD EPYC).", "r²SCAN single point, 8 runs (14 atoms): from 10 s (256 k-points, light settings) to 36 s (576 k-points) on 4 vCPUs (AMD EPYC), summing to 2.4 min.", "r²SCAN single point, 3 runs (28 atoms, spin-polarised, light settings): from 23 s (96 k-points) to 27 s (128 k-points) on 16 vCPUs (AMD EPYC), summing to 73 s.", "r²SCAN relaxation, 2 runs (14 atoms): 16 s (576 k-points, 4 steps) and 17 s (243 k-points, 5 steps) on 16 vCPUs (AMD EPYC).", "r²SCAN single point with band energies (14 atoms, 243 k-points, bands at 101 k-points): 11 s on 16 vCPUs (AMD EPYC).", "r²SCAN single point with density of states (14 atoms, 98 k-points, 784-point k-mesh for the density of states): 10 s on 16 vCPUs (AMD EPYC).", "r²SCAN+SOC single point with density of states (14 atoms, 98 k-points, 784-point k-mesh for the density of states): 27 s on 16 vCPUs (AMD EPYC).", "Together these used 51 vCPU-minutes."]}}